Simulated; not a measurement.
{"formula": "Ni9AlAs2", "space_group": "P4/mmm", "property": "orbital make-up of the electronic states", "method": {"name": "r²SCAN, with Löwdin's projections of the states", "program": "our DFT code", "known_error": "In our tests on 61 crystals, our DFT code and VASP agreed within 0.05 eV on a centre and 1 point on a share nine times in ten, but another choice of orbitals often changes a share by 10 to 60% of itself, and typically moves a centre by 0.1 eV, or by 0.3 for an early metal's d and 0.7 for a metal's p."}, "notes": ["Our DFT code projects the states on free atoms' orbitals, made orthogonal by Löwdin's method, and our own script averages over energy, so counts and shares are approximate.", "A shell's centre is the mean energy of the middle 80% of its filled states, over all its element's atoms, and its marks are the means around their 10% and 90% points. Its count includes its share of the bonds, so a formally empty shell has one too.", "Energies are from the Fermi level, and states are counted down to −12 eV, or −17 for Al 3p, As 4s and As 4p. A shell may have gaps between its marks, so its centre is a mean and needn't be a level. Weight in a distant band can pull a mark far out, and the centre too.", "Densities of states are of both spins, and are converged to about 5%, except beside narrow peaks and in dips. Those at the Fermi level are averaged over about 0.1 eV, so beside a steep edge they take in its tail.", "The rest of the states lies in shells that aren't named, such as most elements' outer s, or in no orbital, as between the atoms. Most metals' empty p shells aren't projected on, so their neighbours' counts and shares take in part of that weight."], "values": {"filled_shells": {"Ni 3d": {"electrons_per_atom": 8.9, "centre_eV": -2.12, "lower_mark_eV": -4.1, "upper_mark_eV": -0.8}, "Al 3p": {"electrons_per_atom": 2.4, "centre_eV": -4.43, "lower_mark_eV": -7.6, "upper_mark_eV": -2.1}, "As 4s": {"electrons_per_atom": 1.7, "centre_eV": -12.83, "lower_mark_eV": -14.2, "upper_mark_eV": -5.2}, "As 4p": {"electrons_per_atom": 3.7, "centre_eV": -5.99, "lower_mark_eV": -8.0, "upper_mark_eV": -3.1}}, "states_at_the_fermi_level_per_eV_per_atom": 0.46, "mean_states_per_eV_per_atom_in_ranges_from_the_fermi_level": {"−1.5 to 0 eV": 1.77, "−0.3 to 0 eV": 0.66, "0 to 0.3 eV": 0.68, "0 to 1.5 eV": 0.5}, "shares_at_the_fermi_level_percent": {"Ni 3d": 84, "As 4p": 11, "Al 3p": 2, "the rest": 3}, "states_at_the_fermi_level_per_eV_per_atom_of_its_element": {"Ni 3d": 0.51, "Al 3p": 0.086, "As 4s": 0.01, "As 4p": 0.29}}, "structure": {"cell": {"a": 3.535, "c": 10.637}, "sites": [["Ni", "1a", 0, 0, 0], ["Ni", "2e", 0, 0.5, 0.5], ["Ni", "2g", 0, 0, 0.3359], ["Ni", "4i", 0, 0.5, 0.1674], ["Al", "1c", 0.5, 0.5, 0], ["As", "2h", 0.5, 0.5, 0.3287]], "relaxed_in": "r²SCAN", "starting_structure": "a calculated one from the Alexandria database"}, "ground_state": {"method": "r²SCAN", "program": "our DFT code", "energy_above_hull_meV_per_atom": 41, "magnetic_order": "none"}, "notes_on_the_results": {"notes": ["Within 1.5 eV of the Fermi level the density of states, per eV and atom and averaged over about 0.1 eV, is highest (3.71) at −1.30 eV. It stays above half of that from −1.73 to −0.93 eV, which reaches beyond those 1.5 eV. Within 1.5 eV of the Fermi level it is lowest (0.26) at +1.30 eV."]}, "run_times": {"this_property": ["Our DFT code, r²SCAN single point with density of states (12 atoms, 400 k-points, 2,527-point k-mesh for the density of states): 28 s on 16 vCPUs (AMD EPYC)."]}}